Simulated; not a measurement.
{"formula": "Ac2PH2I", "space_group": "P-3m1", "property": "refractive index and optical absorption", "method": {"name": "r²SCAN by independent particles, moved to HSE06's gap, without excitons, local fields, phonons or spin–orbit coupling", "program": "dft", "known_error": "In our tests on 54 crystals with direct gaps over 1.2 eV, it missed the refractive index measured below the gap by 3% on average, while Abbe numbers were about a quarter too high, and absorption near the edge was often only half the measured."}, "notes": ["If p, d or f levels of I form a band edge, spin–orbit coupling mixes them, which can brighten a weak or forbidden transition, though not one that parity forbids, and can shrink the spread between polarisations.", "The onsets share the error of HSE06's gap. In our tests on 150 semiconductors to which it gave 1 to 4 eV, HSE06 missed the measured gap by 0.3 eV on average, and was up to about 1 eV too narrow in ionic ones.", "The remaining notes are on the crystal's structure and ground state.", "The gap in r²SCAN is typically 20 to 30% too narrow, by our tests."], "values": {"refractive_index_at_long_wavelengths": 2.61, "electronic_permittivity": 6.82, "refractive_index_at_589_nm": 2.89, "birefringence_at_long_wavelengths": 0.011, "birefringence_at_589_nm": 0.006, "abbe_number": null, "onset_of_direct_absorption_at_1_per_μm_eV": 2.49, "onset_above_band_gap_eV": 0.28, "onset_of_direct_absorption_at_10_per_μm_eV": 2.74, "direct_absorption_at_589_nm_per_μm": 0, "efficiency_of_an_ideal_solar_cell_0.5_μm_thick_by_direct_absorption_percent": 11.0}, "structure": {"cell": {"a": 4.328, "c": 8.927}, "sites": [["Ac", "2d", "1/3", "2/3", 0.2062], ["P", "1a", 0, 0, 0], ["H", "2d", "1/3", "2/3", 0.7575], ["I", "1b", 0, 0, 0.5]], "relaxed_in": "r²SCAN", "starting_structure": "a calculated one from the Alexandria database"}, "ground_state": {"method": "r²SCAN", "program": "dft", "energy_above_hull_meV_per_atom": 0, "magnetic_order": "none"}, "notes_on_the_results": {"notes": ["Every transition is moved up by 0.29 eV, which makes the least direct gap 2.44 eV, as in HSE06. The band gap in HSE06 is 2.21 eV, and without phonons nothing is absorbed between the two.", "The transition across r²SCAN's least direct gap, at Γ, is weak: its Kane energy 2|p|²/m is 0.35 eV, as a mean over polarisations (0.00 across c and 1.0 along c). The first transition at that point whose mean Kane energy is 1 eV or more lies 0.57 eV higher.", "Some polarisation reaches 1 per μm at 2.46 eV, and at 2.62 eV all of them do, a spread of 0.16 eV. By axis, it is first reached at 2.62 eV across c and 2.46 eV along c.", "Up to 9 eV, the mean ε₂, smoothed by 0.1 eV, has peaks of 5.9 at 3.5 eV, 12 at 5.1 eV and 8.9 at 6.3 eV.", "The mean index rises by 0.4026 from 656 to 486 nm, for an Abbe number of 4.7, which doesn't count, since the crystal absorbs at or near those wavelengths.", "Sunlight (AM1.5G) offers 10.4 mA/cm² above the band gap of 2.21 eV, of which a film 500 nm thick on a mirror, with no reflection at its front, absorbs 6.3 by direct transitions. With only the radiative loss of a perfect absorber with that gap, a film's efficiency would be 11.0%."]}, "run_times": {"this_property": ["HSE06 single point with band energies (6 atoms, 81 k-points, bands at 4 k-points): 18 s on 16 vCPUs (Intel Xeon).", "r²SCAN single point with independent-particle optics, 2 runs (6 atoms, 196 k-points): 7 s (1 k-point for the optics, 35 empty bands) and 3.2 min (52 empty bands, k·p interpolation between the k-points) on 4 vCPUs (AMD EPYC).", "Together these used 18 vCPU-minutes."]}}